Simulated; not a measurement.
{"formula": "SiP", "space_group": "Cmc2_1", "property": "an error bar on a formation energy", "method": {"name": "BEEF-vdW's ensemble, starting from the crystal as relaxed in r²SCAN+rVV10", "program": "VASP 6.6.1", "settings": {"compare": "elements"}, "run_in": "BEEF-vdW", "as_run": ["Energies in BEEF-vdW, by VASP. Each spread is one standard deviation over its ensemble of functionals, with the structures and densities held.", "The crystal was relaxed again in BEEF-vdW, and its volume grew by 7.7%."], "by_quantity": ["formation energy: BEEF-vdW, with its ensemble's spread"], "in_general": "The crystal, its elements and competing phases are relaxed in BEEF-vdW, which has an ensemble of variants (Wellendorff et al., 2012). All variants are GGAs with the same dispersion, so their spread misses shared errors. Of our 124 nonmagnetic compounds, 65% had a measured enthalpy within one spread. BEEF-vdW's formation enthalpies averaged 0.18 eV per atom too shallow for insulators, 0.12 for carbides, nitrides and borides, and about right for intermetallics. VASP gives the energies, their parts, forces and stresses, and ASE makes the ensemble's members from the parts. Our own scripts step the structures to their minima, take differences between phases, and work out the members' spread and shares."}, "notes": ["Energies in BEEF-vdW, by VASP. Each spread is one standard deviation over its ensemble of functionals, with the structures and densities held.", "It wasn't set against any competing phase."], "caution": "Some of these results are doubtful; see the notes after them.", "structure": {"cell": {"a": 3.518, "b": 20.508, "c": 13.827}, "sites": [["Si", "4a", 0, 0.0599, 0], ["Si", "4a", 0, 0.1707, 0.0416], ["Si", "4a", 0, 0.2021, 0.6129], ["Si", "4a", 0, 0.205, 0.4438], ["Si", "4a", 0, 0.4326, 0.9288], ["Si", "4a", 0, 0.4356, 0.0981], ["P", "4a", 0, 0.0004, 0.6401], ["P", "4a", 0, 0.1138, 0.3521], ["P", "4a", 0, 0.2311, 0.9018], ["P", "4a", 0, 0.3106, 0.6423], ["P", "4a", 0, 0.3444, 0.1897], ["P", "4a", 0, 0.4589, 0.3993]], "relaxed_in": "r²SCAN+rVV10", "starting_structure": "a measured one from the Crystallography Open Database"}, "values": {"formation_energy_in_BEEF-vdW_in_eV_per_atom": "-0.169 (relaxed again to a c axis 7% longer than its ground state's)", "spread_of_the_formation_energy_over_BEEF-vdW's_ensemble_in_eV_per_atom": "0.039 (relaxed again to a c axis 7% longer than its ground state's)"}, "notes_on_the_results": {"notes": ["The crystal was relaxed again in BEEF-vdW, and its volume grew by 7.7%.", "Formation energy: −0.169 eV per atom, with a spread of 0.039, from Si (space group Fd-3m) and black P (space group Cmce; measured enthalpies usually start from red P or else from white P, which lies higher).", "In BEEF-vdW the crystal relaxed again to a c axis 7% longer than its ground state's. So a difference from a value for the ground state's structure may be partly the structure's."], "on_the_method": {"uncertainty_of_the_calculation": {"formation energy": "0.04 eV per atom"}}}, "run_times": {"this_calculation": ["VASP, BEEF-vdW single point (24 atoms, 20 k-points, light settings): 28 s on 32 vCPUs (Intel Xeon).", "The learned potential PET-OMat, finite-difference Hessian to precondition DFT's relaxation, 3 runs (24 atoms): 12 to 17 s each on 4 vCPUs (Intel Xeon), summing to 41 s.", "VASP, BEEF-vdW relaxation, 3 runs (24 atoms): from 1.8 min (10 k-points, 3 steps) to 5.5 min (20 k-points, 6 steps) on 32 vCPUs, summing to 11 min.", "VASP, BEEF-vdW single point with its error ensemble (24 atoms, 40 k-points): 78 s on 32 vCPUs (Intel Xeon).", "VASP, BEEF-vdW single point with its error ensemble, 2 runs: 25 s (2 atoms, 8×8×8 k-mesh) and 27 s (4 atoms, 216 k-points) on 16 vCPUs (AMD EPYC).", "Together these used 6.9 vCPU-hours."]}}